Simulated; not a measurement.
{"formula": "LaYTe3", "space_group": "Cmcm", "property": "point defect", "of": {"defect": "interstitial Te"}, "method": {"name": "HSE06 supercell at one k-point, with the atoms held where r²SCAN+rVV10 left them after a search in PBEsol, and corrected for its size", "program": "VASP 6.6.1, with our DFT code for the band gap and the permittivities, and pydefect 0.10.1 for the correction"}, "notes": ["Charges from 0 to −2 were calculated, in a supercell of 50 atoms whose images lie 10.9 Å apart. There, at one mean-value k-point, away from Γ, VASP relaxed nine defect structures with PBEsol, and then, with r²SCAN+rVV10, the best at each charge that the defect held. A relaxation stops, often at its first step in the second functional, once it is predicted to gain under 4 meV more in the first or 8 meV in the second, and that gain is counted. One that runs out of steps may have up to 50 meV left. The size correction (after Kumagai and Oba) uses a static permittivity of 17 to 20 by axis.", "Only its likeliest places were calculated, so a lower one may have been missed. Only the nearest neighbours are listed, so longer bonds may be left out.", "The remaining notes are on the crystal's structure and ground state.", "With spin–orbit coupling a gap in r²SCAN+rVV10 is usually too narrow, so it needn't be nearer the real one than the gap without."], "caution": "The crystal's structure or ground state is in some doubt; see the notes after the results.", "structure": {"cell": {"a": 4.362, "b": 14.216, "c": 10.85}, "sites": [["La", "4c", 0, 0.25, 0.25], ["Y", "4a", 0, 0, 0], ["Te", "4c", 0, 0.9134, 0.25], ["Te", "8f", 0, 0.3549, 0.562]], "relaxed_in": "r²SCAN+rVV10", "starting_structure": "a calculated one from the Alexandria database"}, "values": {"host_band_gap_eV": 0.57, "stable_charges": [0], "further_charges_may_be_stable": true, "transition_levels": []}, "ground_state": {"method": "r²SCAN+rVV10", "program": "our DFT code", "energy_above_hull_meV_per_atom": 5, "magnetic_order": "none"}, "notes_on_the_results": {"notes": ["VASP then ran HSE06 on two of the defect's structures and on the perfect cell, with the atoms held. Those are the states that were stable in r²SCAN or might become so, and the hybrid hasn't tested any other charge. The valence-band top is the perfect cell's highest level, moved by r²SCAN's step from its k-point to the true top, and the gap of 0.6 eV is HSE06's by our DFT code. These values leave out spin–orbit coupling, which narrows the ground state's gap by 0.17 eV.", "The defect is neutral at every Fermi level, with no level found in the gap. No positive state was found to be stable in the gap. No negative state was found to be stable in the gap (though the crossing (0/−2) lies only 0.15 eV inside the conduction band).", "Counting from the valence-band top, the study from r²SCAN+rVV10's energies, in the same gap, has no level in the gap.", "At a charge of 0, it has 2 Te at 2.77 to 3.27 Å, 2 Y at 2.94 to 3.08 Å and 1 La at 3.25 Å, and one Te atom has moved 1.4 Å away from it.", "Much of the conduction-band bottom lies on La, whose 4f levels r²SCAN+rVV10 misplaces, so the defect's levels are less sure than usual. No run was made at a positive charge, since the search stops where PBEsol shows no level of the defect's own for more holes, so such a state isn't ruled out.", "The remaining notes are on the crystal's structure and ground state.", "In r²SCAN+rVV10, a gap as narrow as this crystal's is often half the real one, or less."], "on_the_method": {"known_error": "This sort of defect wasn't checked systematically, but donors' levels deeper than 0.1 eV were 0.3 eV from measured ones on average, and anion vacancies' 0.5 eV."}}, "run_times": {"this_property": ["Our DFT code, r²SCAN single point, 2 runs (10 atoms): 12 s (48 k-points) and 18 s (108 k-points) on 4 vCPUs (AMD EPYC).", "Our DFT code, r²SCAN single point with band energies (10 atoms, 80 k-points, bands at 102 k-points): 14 s on 16 vCPUs (AMD EPYC).", "Our DFT code, r²SCAN single point with band energies (10 atoms, 80 k-points, bands at 19 k-points): 16 s on 4 vCPUs (AMD EPYC).", "Our DFT code, HSE06 single point with band energies (10 atoms, 48 k-points, bands at 1 k-point): 4.0 min on 16 vCPUs (AMD EPYC).", "Our DFT code, r²SCAN single point with band energies (10 atoms, 81 k-points, bands at 4 k-points): 12 s on 4 vCPUs (AMD EPYC).", "Our DFT code, r²SCAN DFPT Γ-point phonons, permittivity and Born charges with their ground state (10 atoms, 108 k-points, further k-points of its own for the field's response): 1.9 min on 16 vCPUs (AMD EPYC).", "pydefect, finite-size charge corrections, 9 runs: 2 to 4 s each on 4 vCPUs (AMD EPYC), summing to 23 s.", "Its runs, timed or not, include those on the perfect crystal, and the semilocal search for the defect's structures."]}}